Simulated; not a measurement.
{"formula": "Sn2GeAsP2", "space_group": "Fmm2", "property": "orbital make-up of the electronic states", "method": {"name": "r²SCAN, with Löwdin's projections of the states", "program": "our DFT code", "known_error": "In our tests on 61 crystals, our DFT code and VASP agreed within 0.05 eV on a centre and 1 point on a share nine times in ten, but another choice of orbitals often changes a share by 10 to 60% of itself, and typically moves a centre by 0.1 eV, or by 0.3 for an early metal's d and 0.7 for a metal's p."}, "notes": ["Our DFT code projects the states on free atoms' orbitals, made orthogonal by Löwdin's method, and our own script averages over energy, so counts and shares are approximate.", "A shell's centre is the mean energy of the middle 80% of its filled states, over all its element's atoms, and its marks are the means around their 10% and 90% points. Its count includes its share of the bonds, so a formally empty shell has one too.", "Energies are from the Fermi level, and states are counted down to −17 eV. A shell may have gaps between its marks, so its centre is a mean and needn't be a level. Weight in a distant band can pull a mark far out, and the centre too.", "Densities of states are of both spins, and are converged to about 5%, except beside narrow peaks and in dips. Those at the Fermi level are averaged over about 0.1 eV, so beside a steep edge they take in its tail.", "The rest of the states lies in shells that aren't named, such as most elements' outer s, or in no orbital, as between the atoms.", "These states are calculated without spin–orbit coupling, which would split Sn 5p."], "values": {"filled_shells": {"Sn 5s": {"electrons_per_atom": 1.5, "centre_eV": -7.26, "lower_mark_eV": -12.2, "upper_mark_eV": -1.9}, "Sn 5p": {"electrons_per_atom": 2.1, "centre_eV": null, "lower_mark_eV": null, "upper_mark_eV": -1.2}, "Ge 4s": {"electrons_per_atom": 1.6, "centre_eV": -7.97, "lower_mark_eV": -12.5, "upper_mark_eV": -1.9}, "Ge 4p": {"electrons_per_atom": 2.3, "centre_eV": null, "lower_mark_eV": null, "upper_mark_eV": -1.1}, "As 4s": {"electrons_per_atom": 1.6, "centre_eV": -11.05, "lower_mark_eV": -13.1, "upper_mark_eV": -5.4}, "As 4p": {"electrons_per_atom": 3.5, "centre_eV": -3.52, "lower_mark_eV": -8.1, "upper_mark_eV": -1.1}, "P 3p": {"electrons_per_atom": 3.6, "centre_eV": -3.68, "lower_mark_eV": -7.8, "upper_mark_eV": -1.3}}, "states_at_the_fermi_level_per_eV_per_atom": 0.25, "mean_states_per_eV_per_atom_in_ranges_from_the_fermi_level": {"−1.5 to 0 eV": 0.33, "−0.3 to 0 eV": 0.24, "0 to 0.3 eV": 0.25, "0 to 1.5 eV": 0.32}, "shares_at_the_fermi_level_percent": {"Sn 5p": 21, "P 3p": 21, "As 4p": 14, "Sn 5s": 14, "Ge 4p": 12, "Ge 4s": 8, "As 4s": 2, "the rest": 7}, "states_at_the_fermi_level_per_eV_per_atom_of_its_element": {"Sn 5s": 0.1, "Sn 5p": 0.16, "Ge 4s": 0.11, "Ge 4p": 0.18, "As 4s": 0.034, "As 4p": 0.21, "P 3p": 0.15}}, "structure": {"cell": {"a": 5.37, "b": 16.006, "c": 6.082}, "sites": [["Sn", "8c", 0, 0.1686, 0], ["Ge", "4a", 0, 0, 0.4856], ["As", "4a", 0, 0, 0.8987], ["P", "8c", 0, 0.1633, 0.4259]], "relaxed_in": "r²SCAN", "starting_structure": "a calculated one from the Alexandria database"}, "ground_state": {"method": "r²SCAN", "program": "our DFT code", "energy_above_hull_meV_per_atom": 87, "magnetic_order": "none"}, "notes_on_the_results": {"notes": ["Part of Sn 5p lies far down, among the s bands, which pull its lower mark down to −11.8 eV, and can pull its centre too, which comes out at −4.81 eV, so neither is given as a value.", "Part of Ge 4p lies far down, among the s bands, which pull its lower mark down to −11.5 eV, and can pull its centre too, which comes out at −4.24 eV, so neither is given as a value.", "Within 1.5 eV of the Fermi level the density of states, per eV and atom and averaged over about 0.1 eV, is highest (0.52) at −1.45 eV. Within 1.5 eV of the Fermi level it is lowest (0.19) at the upper end of that range."]}, "run_times": {"this_property": ["Our DFT code, r²SCAN single point with density of states (6 atoms, 9×9×9 k-mesh, 17×17×17 k-mesh for the density of states): 33 s on 16 vCPUs (AMD EPYC)."]}}